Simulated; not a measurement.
{"film": "amorphous In–Ga–Zn oxide (In:Ga:Zn = 2:1:2)", "defect": "an oxygen vacancy", "method": "Plane-wave PAW DFT in VASP 6.6.1, with the potentials In_d, Ga_d_GW, Zn, O and H, at 450 eV, in a periodic amorphous cell of about 72 metal atoms, made self-consistent at the one k-point (¼, ¼, ¼). Each run begins with a rough one in PBEsol, which in a charged cell gives a BRMIX warning, as it starts from neutral atoms. Every run is a single point at a structure that r²SCAN relaxed in our DFT code, in a cell that a learned potential had quenched. A defect's structure is a minimum from a search about one site. It needn't be the lowest there, nor its charge the stable one. The cell has one defect for about 100 O, and a uniform background cancels any charge. Its O are matched to the perfect film's by the least movement, which also names any vacant site, and a distance from the defect is from the nearest of that site and its H. The O K edge is the absorption of X-rays by one O's 1s electron, in the dipole approximation, as the mean of three polarisations. The cell is made self-consistent, without spin, with a whole 1s electron or half of one taken from that O and from the cell, in the meta-GGA r²SCAN or LAK. With that density held, the empty levels are found at four special k-points. A line's energy is its level, plus the cost in total energy of the whole hole in the same functional, plus one constant for each method, which puts crystalline ZnO's highest peak at 537.6 eV, the median of seven published spectra, which span 1.1 eV. Lines are Gaussians, 1 eV wide at half height, and there are no vibrations or excitations of a second electron. Everything is for 528 to 548 eV. The edge is where the cross-section first reaches 0.25 Mb, the mean energy is weighted by it, and a peak is a maximum that stands out by 3% of the highest. An initial-state shift is the depth of r²SCAN's 1s level with no hole, less the mean in the perfect cell. For that, the levels of the half of the atoms that lie furthest from the defect are aligned with the perfect cell's. The O is the hydroxyl's, or at a vacancy the one within 4 Å whose level the vacancy changes most, up or down. It's compared with the O at the same site of the perfect film. A film's spectrum would be the mean over all its O. In, Ga and Zn count as bonded to O within 2.65, 2.35 and 2.5 Å, and to H within 2.45, 2.2 and 2.25, and H to O within 1.3.", "film's_making": "The film is modelled by 7 cubic, periodic and stoichiometric cells of 161 atoms, with no surface and no hydrogen of their own. A learned potential cooled each from a melt, at 10 K/ps from 1,900 to 700 K, at no pressure. 1 more of this film's cells was dropped for beginning to crystallise. r²SCAN relaxed the cells to zero pressure, though a cube keeps a shear stress of about 1 GPa, and aged them: it put a vacancy (neutral, and +2) or a proton at each O, or a hydride beside each metal atom, relaxed, undid that and relaxed again, and kept any form that was over 0.04 eV lower with no O–O or metal–metal bond. A wider search can still find lower ones. A sputtered or ALD film isn't made so, and its structure may differ.", "known_errors": "At three sites in r²SCAN with a whole hole, a 3×3×3 mesh in place of the four k-points changed the cross-section by 1% on average, and moved the edge and peaks by at most 0.1 eV, though a faint peak can come or go. No larger cell was tried, and no second code has repeated a spectrum.", "lab_check": "Six measured peaks of crystalline β-Ga₂O₃, In₂O₃ and Mg(OH)₂ were compared with our nearest ones. On the scale that we had fixed beforehand, from the highest peaks of ZnO and MgO, r²SCAN's with a whole hole were 1.0 eV off on average, or 30% of the peaks' spacing, which misses our bar of 15%. That matched different peaks of MgO, so after seeing the spectra we set the scale here on ZnO alone. On it the miss is 0.5 eV (15%) with a whole hole in either functional, which is no fresh test. Half a hole does as well on the oxides, but gives no separate first peak in the hydroxide. The heights weren't checked, and we found no measured spectrum of a film like these or of a defect.", "series": "O K edges: oxygen vacancies in amorphous In–Ga–Zn oxide (In:Ga:Zn = 2:1:2)", "cell": {"name": "cell 1, site 93", "atoms_with_no_defect": "In28 Ga14 Zn28 O91", "side_Å": 12.74, "film's_density_g/cm³": 6.03}, "charge": "0", "metals_about_the_vacant_site_in_the_perfect_film": "In2Zn2", "atoms_within_4_Å_of_the_defect_or_described_below,_by_their_numbers_in_this_cell,_xyz_in_Å": "the vacant site: 0.00 0.00 0.00; Zn 66: -0.61 1.22 1.17; In 6: 1.74 0.46 0.50; Zn 44: -0.49 -1.92 1.02; In 24: -0.10 0.21 -2.44; O 140: 1.32 -1.41 1.54; O 105: -1.57 1.61 -1.71; In 19: -2.83 0.16 -0.74; O 145: -2.45 -1.44 0.73; O 106: -1.85 -1.07 -2.21; O 158: 1.39 -1.36 -2.43; O 159: -2.64 1.24 1.09; O 130: -0.89 0.44 2.98; O 144: 1.20 1.82 -2.30; O 121: -0.14 3.07 0.82; O 72: -0.21 -3.12 -0.57; O 139: 3.36 0.24 -0.70; O 96: 2.02 1.21 2.55; Ga 39: 1.41 -2.88 -1.39; In 27: -0.24 3.29 -1.29; Zn 42: -2.63 -0.35 2.39; Zn 68: -1.20 -2.98 -2.22; Zn 67: 1.56 3.16 1.85", "about_this_form": ["In r²SCAN this form's highest filled level lies over the conduction edge or within 0.3 eV of it, so in a larger cell the band may take its electrons.", "The perfect film here is a lower form of the cell, to which the search for this defect led."], "O": "atom 145", "is": "the most changed O within 4 Å", "neighbours_(and_how_many_O_each_metal_has)": "Zn at 2.00 Å (4 O), Zn at 2.03 Å (4 O), In at 2.08 Å (4 O), In at 2.20 Å (5 O)", "from_the_defect_Å": 2.93, "in_the_perfect_film": "Zn at 1.98 Å (4 O), In at 2.04 Å (4 O), In at 2.16 Å (5 O), Zn at 2.17 Å (5 O)", "moved_from_there_Å": 0.12, "initial-state_shift_in_r²SCAN_eV": 0.71, "of_which_the_change_from_the_perfect_film_eV": 0.4, "absorption_in_the_perfect_film": {"cross-section_in_Mb_at_every_0.5_eV_from_528_eV": {"r²SCAN, whole hole": "0.00 0.00 0.00 0.00 0.00 0.02 0.09 0.23 0.43 0.64 0.80 0.79 0.66 0.69 0.87 1.03 0.99 0.89 0.79 0.66 0.57 0.51 0.53 0.53 0.48 0.45 0.45 0.45 0.44 0.44 0.42 0.36 0.35 0.37 0.33 0.32 0.36 0.40 0.41 0.41 0.39", "r²SCAN, half a hole": "0.00 0.00 0.00 0.00 0.01 0.04 0.11 0.25 0.46 0.70 0.87 0.76 0.62 0.69 0.96 1.13 1.10 1.06 1.01 0.89 0.73 0.71 0.72 0.64 0.57 0.57 0.57 0.56 0.58 0.56 0.46 0.42 0.44 0.42 0.38 0.40 0.43 0.45 0.46 0.44 0.44", "LAK, whole hole": "0.00 0.00 0.00 0.00 0.01 0.04 0.12 0.27 0.45 0.64 0.79 0.77 0.65 0.71 0.91 1.03 0.93 0.84 0.72 0.60 0.52 0.47 0.50 0.50 0.46 0.44 0.44 0.44 0.42 0.43 0.41 0.36 0.35 0.37 0.33 0.32 0.36 0.39 0.40 0.40 0.39"}, "peaks_in_eV_(and_Mb)": {"r²SCAN, whole hole": "533.2 (0.82), 535.6 (1.04), 539.2 (0.54)", "r²SCAN, half a hole": "533.0 (0.87), 535.6 (1.13)", "LAK, whole hole": "533.2 (0.80), 535.5 (1.03), 539.2 (0.51)"}, "edge_eV": {"r²SCAN, whole hole": 531.55, "r²SCAN, half a hole": 531.49, "LAK, whole hole": 531.45}, "mean_energy_eV": {"r²SCAN, whole hole": 538.49, "r²SCAN, half a hole": 538.64, "LAK, whole hole": 538.44}}, "absorption_with_the_defect": {"cross-section_in_Mb_at_every_0.5_eV_from_528_eV": {"r²SCAN, whole hole": "0.00 0.00 0.00 0.00 0.00 0.01 0.06 0.16 0.30 0.65 1.03 1.07 0.92 0.66 0.62 0.83 0.92 0.88 0.84 0.73 0.63 0.50 0.45 0.47 0.47 0.41 0.36 0.37 0.42 0.47 0.50 0.47 0.41 0.39 0.37 0.35 0.37 0.41 0.45 0.48 0.44", "r²SCAN, half a hole": "0.00 0.00 0.00 0.00 0.00 0.03 0.09 0.18 0.36 0.72 1.06 1.14 0.90 0.70 0.78 0.97 1.00 1.03 1.05 0.98 0.76 0.63 0.62 0.61 0.54 0.46 0.44 0.47 0.53 0.58 0.59 0.52 0.49 0.47 0.42 0.41 0.43 0.48 0.53 0.50 0.47", "LAK, whole hole": "0.00 0.00 0.00 0.00 0.00 0.02 0.09 0.18 0.32 0.71 1.05 1.04 0.86 0.63 0.64 0.84 0.88 0.82 0.79 0.67 0.57 0.46 0.42 0.45 0.45 0.40 0.35 0.36 0.41 0.46 0.47 0.46 0.40 0.38 0.37 0.35 0.37 0.40 0.45 0.47 0.43"}, "peaks_in_eV_(and_Mb)": {"r²SCAN, whole hole": "533.3 (1.09), 535.9 (0.92), 543.1 (0.50), 547.4 (0.48)", "r²SCAN, half a hole": "533.3 (1.15), 536.9 (1.05), 542.8 (0.59), 547.1 (0.53)", "LAK, whole hole": "533.2 (1.07), 535.8 (0.89), 539.7 (0.45), 543.0 (0.47), 547.4 (0.47)"}, "edge_eV": {"r²SCAN, whole hole": 531.88, "r²SCAN, half a hole": 531.75, "LAK, whole hole": 531.81}, "mean_energy_eV": {"r²SCAN, whole hole": 538.59, "r²SCAN, half a hole": 538.68, "LAK, whole hole": 538.55}}, "change_from_the_perfect_film_eV": {"edge": {"r²SCAN, whole hole": 0.33, "r²SCAN, half a hole": 0.26, "LAK, whole hole": 0.36}, "mean energy": {"r²SCAN, whole hole": 0.1, "r²SCAN, half a hole": 0.04, "LAK, whole hole": 0.11}}, "run_times": ["r²SCAN ground state, with core levels and field gradients, in VASP, 2 runs (160 to 161 atoms): 559 to 572 s each on 16 vCPUs (AMD EPYC, Intel Xeon).", "r²SCAN single point with a core hole, and its absorption at that density, in VASP, 2 runs (160 to 161 atoms): 1,971 to 2,355 s each on 16 vCPUs (AMD EPYC).", "r²SCAN single point with half a core hole, and its absorption at that density, in VASP, 2 runs (160 to 161 atoms): 1,214 to 2,618 s each on 16 vCPUs (AMD EPYC).", "LAK single point with a core hole, and its absorption at that density, in VASP, 2 runs (160 to 161 atoms): 1,378 to 2,504 s each on 16 vCPUs (AMD EPYC, Intel Xeon).", "LAK ground state, with core levels and field gradients, in VASP, 2 runs (160 to 161 atoms): 625 to 875 s each on 16 vCPUs (AMD EPYC, Intel Xeon)."]}